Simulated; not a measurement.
{"formula": "Ba2BiAlO6", "space_group": "R-3m", "property": "spin–orbit splittings at the band edges", "method": {"name": "r²SCAN with spin–orbit coupling", "program": "dft", "known_error": "In our tests on 11 semiconductors with no atom heavier than tellurium, r²SCAN's split-off energies were typically 5% under the measured ones (in Carrier and Wei, arXiv:cond-mat/0403409), while its gaps are usually too narrow, and its spin splittings have had only one test against measurement (Sakano et al., arXiv:1205.3005)."}, "notes": ["The bands, and so the gap, were made self-consistent with spin–orbit coupling, with no atom moved.", "The crystal has an inversion, which with time reversal keeps every level twofold, so no band's spins are split.", "The remaining notes are on the crystal's structure and ground state.", "The gap in r²SCAN is typically 20 to 30% too narrow, by our tests."], "values": {"r²SCAN_gap_without_the_coupling_eV": 1.37, "r²SCAN_gap_with_the_coupling_eV": 1.4, "valence_top_at": "Γ", "conduction_bottom_at": "Γ", "valence_spin_splitting_meV": 0, "valence_spin_splitting_coefficient_α_eV_Å": 0, "conduction_spin_splitting_meV": 0, "conduction_spin_splitting_coefficient_α_eV_Å": 0}, "structure": {"cell": {"a": 5.834, "c": 28.952}, "sites": [["Ba", "6c", 0, 0, 0.1318], ["Ba", "6c", 0, 0, 0.284], ["Bi", "6c", 0, 0, 0.4074], ["Al", "3a", 0, 0, 0], ["Al", "3b", 0, 0, 0.5], ["O", "18h", 0.1511, 0.8489, 0.4588], ["O", "18h", 0.1567, 0.8433, 0.0385]], "relaxed_in": "r²SCAN", "starting_structure": "a calculated one from the Alexandria database"}, "ground_state": {"method": "r²SCAN", "program": "dft", "energy_above_hull_meV_per_atom": 54, "magnetic_order": "none"}, "notes_on_the_results": {"notes": ["Without the coupling, neither edge is a threefold level that lies clear of the other bands, so no split-off energy is given."]}, "run_times": {"this_property": ["r²SCAN+SOC single point with band energies (20 atoms, 32 k-points, with a search for the band edges over many further k-points): 12 s on 16 vCPUs (AMD EPYC)."]}}